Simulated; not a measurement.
{"formula": "Hf2I3Br3", "space_group": "P-62m", "property": "refractive index and optical absorption", "method": {"name": "r²SCAN+rVV10 by independent particles, moved to HSE06's gap, without excitons, local fields, phonons or spin–orbit coupling", "program": "dft", "known_error": "In our tests on 54 crystals with direct gaps over 1.2 eV, it missed the refractive index measured below the gap by 3% on average, while Abbe numbers were about a quarter too high, and absorption near the edge was often only half the measured."}, "caution": "The crystal's structure or ground state is in some doubt; see the notes after the results.", "structure": {"cell": {"a": 7.158, "c": 6.3}, "sites": [["Hf", "2e", 0, 0, 0.241], ["I", "3f", 0.3379, 0, 0], ["Br", "3g", 0.6993, 0, 0.5]], "relaxed_in": "r²SCAN+rVV10", "starting_structure": "a guess, made by putting other elements into another crystal's structure, and relaxing or resizing it with learned potentials"}, "values": {"refractive_index_at_long_wavelengths": 2.81, "electronic_permittivity": 8.71, "refractive_index_at_589_nm": 1.69, "refractive_index_at_589_nm_by_polarisation": {"across c": 2.21, "along c": 0.66}, "birefringence_at_long_wavelengths": 1.91, "birefringence_at_589_nm": 1.55, "abbe_number": null, "onset_of_direct_absorption_at_1_per_μm_eV": 1.04, "onset_above_band_gap_eV": 0.43, "onset_of_direct_absorption_at_10_per_μm_eV": 1.1, "direct_absorption_at_589_nm_per_μm": 17, "efficiency_of_an_ideal_solar_cell_0.5_μm_thick_by_direct_absorption_percent": 15.0}, "ground_state": {"method": "r²SCAN+rVV10", "program": "dft", "energy_above_hull_meV_per_atom": 9, "magnetic_order": "none"}, "notes_on_the_results": {"notes": ["Every transition is moved up by 0.48 eV, which makes the least direct gap 0.80 eV, as in HSE06. The band gap in HSE06 is 0.61 eV, and without phonons nothing is absorbed between the two.", "The transition across r²SCAN+rVV10's least direct gap, at L, is forbidden or nearly so: its Kane energy 2|p|²/m is under 0.01 eV. The first transition at that point whose mean Kane energy is 1 eV or more lies 0.54 eV higher.", "The polarisations' onsets lie close together: their spread, from where one reaches 1 per μm to where all do, is 0.03 eV.", "Up to 8 eV, the mean ε₂, smoothed by 0.1 eV, has peaks of 14 at 1.2 eV, 4.6 at 4.9 eV, 5.4 at 7.0 eV and 6.8 at 7.9 eV.", "Light of 589 nm lies above the direct gap, so the index there is the real part of a complex one, which we haven't tested and which can change fast with the wavelength. The mean index doesn't rise from 656 nm to 486, where it is 1.77 and 1.70, so it has no Abbe number.", "The mean indices, the absorption, its onsets and the efficiency are from n and k averaged over the three principal polarisations, whose permittivities are the eigenvalues of the complex tensor. The electronic permittivity is the mean of those eigenvalues in the static limit, and so needn't be the mean index squared. At 589 nm the three polarisations have indices of 0.66, 2.21 and 2.21, and coefficients 4πk/λ of 50, 0.54 and 0.54 per μm. Where the polarisations differ much, a real film or powder can be far from their mean, depending on its grains' size and orientation. For the first polarisation, ε₁ is negative, and a flat face would reflect 68% of the light, so the coefficient says how fast light dies away inside the crystal, and not how much of a beam is absorbed. Strong transitions at lower photon energies push at least one polarisation's ε₁ near or below zero there. Local fields and those transitions' lifetimes would move and weaken that resonance, so the values at this wavelength are only rough.", "Sunlight (AM1.5G) offers 61.8 mA/cm² above the band gap of 0.61 eV, of which a film 500 nm thick on a mirror, with no reflection at its front, absorbs 48.5 by direct transitions. With only the radiative loss of a perfect absorber with that gap, a film's efficiency would be 15.0%. That is as uncertain as the absorption near the edge.", "The shift exceeds the gap that it corrects, so the strength of the absorption near the edge is uncertain. Local fields would lower the index and the absorption most for light polarised perpendicular to its chains. If p, d or f levels of I form a band edge, spin–orbit coupling mixes them, which can brighten a weak or forbidden transition, though not one that parity forbids.", "The onsets share the error of HSE06's gap. In our tests on 27 semiconductors to which it gave under 1 eV, HSE06 missed the measured gap by 0.2 eV on average.", "The remaining notes are on the crystal's structure and ground state.", "In r²SCAN+rVV10, a gap as narrow as this crystal's is often half the real one, or less."]}, "run_times": {"this_property": ["HSE06 single point with band energies, 2 runs (8 atoms, 80 k-points): 57 s (bands at 5 k-points) and 90 s (bands at 4 k-points) on 16 vCPUs (Intel Xeon).", "r²SCAN+rVV10 single point with independent-particle optics (8 atoms, 150 k-points, 121 bands, k·p interpolation between the k-points): 1.7 min on 4 vCPUs (Intel Xeon).", "r²SCAN+rVV10 single point with independent-particle optics (8 atoms, 150 k-points, 1 k-point for the optics, 22 empty bands): 54 s on 4 vCPUs (Intel Xeon).", "Together these used 50 vCPU-minutes."]}}